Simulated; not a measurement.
{"material": "amorphous Si₆₇Al₃₃ oxide", "family": "silicate glasses and oxynitrides", "design": {"base": "Si", "second": "Al", "second_percent": 33, "third": null, "third_percent": 0, "fourth": null, "fourth_percent": 0, "nitrogen": 0}, "nominal_atomic_percent": {"Al": 11.64, "O": 64.73, "Si": 23.63}, "method": "One cell of this glass, which learned potentials quenched from the melt and DFT then relaxed. One cell's values scatter about the glass's. Springs kept the hot anions from pairing. So fast a quench leaves more disorder than a real glass has, and the composition may really crystallise or unmix. VASP then calculated the cells in r²SCAN+rVV10 at one k-point, without spin. A cell counts as relaxed if no force is over 0.15 eV/Å. A learned potential proposes how the ions follow a strain or a field, and directions in which it slides are pinned. That can leave one cell's modulus a fifth too high. The moduli are Voigt's averages, an upper bound. Neighbours are counted within 1.32 times the cation's usual distance to its three nearest anions, and their means are over the cations. The mean bond length averages each kind of bond's median. The formation energy is from the elements' crystals and molecules, whose runs had their own cutoff and k-meshes, with no correction. The electrons' responses are plain r²SCAN's. The spectrum is of independent electrons on a finer mesh, with the empty bands raised by HSE06's shift. Tauc's line is fitted where α is 30,000 to 200,000 per cm, and no gap is given where it ends well below the cells' lowest transitions. The index is at 633 nm, from ε∞ in a finite field, with that spectrum's dispersion.", "check_against_measurements": {"summary": "Against measurements on dense films and bulk glasses of oxides and oxynitrides, this method's mean error, and its root-mean-square error in a change, were: density 1% low and 5% (45 cases); Young's modulus 18% low and 21% (29 cases); index 1% high and 3% (34 cases); dielectric constant κ 3% low and 37% (76 cases); Tauc gap 13% low and 23% (31 cases, and 1 with no value). Over amorphous materials of all sorts, they were 1% high and 2% for 50 bond lengths, and 1% high and 13% for 53 coordination numbers. No formation energy or thermal conductivity was compared.", "properties": {"density": {"bar": "met", "least_change_taken_as_resolved": "12%"}, "Young's modulus": {"bar": "missed, with an error in a change of 21% (23% among films), against a bar of 11% and 64% for predicting no change", "least_change_taken_as_resolved": "26%"}, "refractive index": {"bar": "missed, with an error in a change of 4.1% among films, against a bar of 3.5% and 19% for predicting no change", "least_change_taken_as_resolved": "7%"}, "dielectric constant κ": {"bar": "missed, with an error in a change of 37% (45% among films), against a bar of 15% and 90% for predicting no change", "least_change_taken_as_resolved": "57%"}, "Tauc gap": {"bar": "missed, with an error in a change of 23%, against a bar of 9% and 39% for predicting no change", "least_change_taken_as_resolved": "26%"}, "mean bond length": {"bar": "missed, with an error in a change of 2.7% among films, against a bar of 2% and 22% for predicting no change", "least_change_taken_as_resolved": "4%"}, "mean coordination number": {"bar": "missed, with an error in a change of 13% (15% among films), against a bar of 10% and 69% for predicting no change", "least_change_taken_as_resolved": "17%"}}}, "atoms_in_the_cell": {"Al": 12, "O": 66, "Si": 24}, "density_g_per_cm3": 2.243, "youngs_modulus_gpa": 73.442, "mean_coordination": 4.0, "mean_bond_length_angstrom": 1.665, "formation_energy_ev_per_atom": -3.007, "bulk_modulus_gpa": 42.563, "shear_modulus_gpa": 30.287, "failures": [], "structure_from_the_learned_potential": {"cubic_cell_side_angstrom": 11.531, "positions_angstrom": {"Al": [[2.454, 1.341, 11.174], [2.986, 2.26, 2.831], [8.895, 7.986, 9.381], [10.848, 7.146, 7.3], [0.908, 0.151, 4.586], [7.34, 10.598, 8.656], [4.231, 7.411, 3.835], [5.48, 3.416, 11.078], [7.83, 3.021, 9.903], [10.216, 3.979, 7.637], [4.277, 10.661, 0.301], [8.842, 4.933, 5.687]], "O": [[3.067, 7.773, 5.079], [6.99, 10.085, 3.225], [3.716, 6.009, 3.018], [1.398, 5.033, 10.686], [1.863, 2.611, 9.941], [0.38, 7.644, 6.048], [8.926, 2.956, 11.195], [3.129, 4.781, 8.729], [5.169, 9.417, 11.06], [6.779, 4.502, 10.43], [3.99, 0.976, 6.108], [0.002, 10.38, 0.935], [8.487, 0.319, 9.149], [2.438, 0.914, 3.888], [2.354, 3.753, 3.361], [4.788, 8.728, 2.829], [8.539, 6.329, 9.79], [1.811, 1.546, 7.575], [1.295, 6.059, 4.155], [9.487, 9.557, 2.396], [5.175, 11.312, 1.787], [3.34, 3.478, 6.52], [6.556, 7.086, 11.285], [4.649, 10.818, 4.364], [4.708, 2.015, 3.185], [1.519, 5.602, 1.649], [11.05, 1.238, 8.953], [2.692, 10.254, 0.753], [9.08, 3.146, 2.247], [5.833, 2.446, 0.876], [7.485, 9.382, 0.715], [5.784, 11.284, 8.846], [11.407, 6.909, 0.03], [11.447, 10.813, 3.528], [4.168, 0.638, 10.74], [7.576, 9.977, 7.066], [7.249, 1.192, 2.548], [10.044, 8.78, 10.346], [9.768, 0.588, 1.921], [6.087, 6.729, 4.686], [10.867, 4.417, 0.732], [8.368, 5.289, 0.759], [0.0, 1.492, 5.234], [9.255, 8.085, 7.606], [2.579, 1.886, 1.21], [4.194, 1.935, 8.483], [9.51, 0.953, 6.807], [7.661, 7.639, 2.63], [1.14, 8.999, 10.528], [7.411, 9.039, 9.66], [1.381, 0.134, 10.597], [4.72, 5.703, 6.815], [9.015, 1.529, 4.295], [7.236, 4.947, 6.377], [8.609, 5.738, 4.2], [11.459, 7.17, 8.91], [9.745, 3.386, 5.959], [8.266, 8.166, 5.141], [3.861, 3.881, 10.996], [2.105, 5.857, 6.62], [6.236, 2.192, 9.875], [6.721, 7.44, 7.117], [8.986, 2.879, 8.522], [9.948, 5.587, 6.994], [0.228, 3.599, 8.21], [2.078, 10.739, 5.527]], "Si": [[7.59, 5.868, 10.992], [7.916, 8.483, 6.683], [11.442, 7.969, 10.323], [1.711, 6.947, 5.447], [8.795, 1.61, 2.699], [2.583, 4.175, 10.096], [3.313, 1.988, 7.127], [5.734, 1.476, 2.124], [1.284, 10.312, 11.479], [5.118, 1.04, 9.43], [6.163, 6.135, 6.312], [9.333, 3.952, 0.864], [10.603, 10.726, 2.195], [7.95, 9.2, 2.244], [6.58, 8.713, 11.094], [0.814, 2.174, 8.668], [0.514, 5.497, 0.438], [9.536, 1.226, 8.387], [7.689, 7.038, 4.103], [3.348, 0.018, 4.977], [2.255, 5.31, 3.062], [10.009, 1.79, 5.504], [5.381, 10.182, 3.094], [3.306, 4.972, 7.14]]}}, "structure_relaxed_by_dft": {"cubic_cell_side_angstrom": 11.499, "positions_angstrom": {"Al": [[2.447, 1.344, 11.152], [2.964, 2.251, 2.848], [8.874, 7.966, 9.339], [10.826, 7.138, 7.264], [0.904, 0.142, 4.59], [7.313, 10.573, 8.619], [4.27, 7.359, 3.827], [5.46, 3.426, 11.064], [7.809, 3.014, 9.887], [10.193, 3.98, 7.611], [4.262, 10.643, 0.302], [8.824, 4.912, 5.65]], "O": [[3.099, 7.745, 5.061], [6.974, 10.054, 3.217], [3.741, 5.951, 3.026], [1.365, 5.026, 10.637], [1.862, 2.607, 9.924], [0.398, 7.66, 6.026], [8.904, 2.949, 11.179], [3.103, 4.766, 8.692], [5.15, 9.403, 11.025], [6.766, 4.495, 10.414], [3.979, 0.947, 6.103], [11.496, 10.347, 0.921], [8.45, 0.32, 9.143], [2.427, 0.898, 3.892], [2.313, 3.737, 3.375], [4.782, 8.683, 2.8], [8.531, 6.312, 9.763], [1.809, 1.517, 7.57], [1.296, 6.082, 4.114], [9.465, 9.516, 2.391], [5.155, 11.284, 1.786], [3.316, 3.455, 6.486], [6.543, 7.078, 11.258], [4.632, 10.766, 4.351], [4.682, 2.009, 3.204], [1.554, 5.588, 1.623], [11.018, 1.235, 8.962], [2.681, 10.234, 0.766], [9.052, 3.138, 2.266], [5.797, 2.447, 0.887], [7.47, 9.383, 0.696], [5.761, 11.257, 8.818], [11.362, 6.9, 0.042], [11.41, 10.801, 3.514], [4.152, 0.649, 10.721], [7.563, 9.967, 7.025], [7.219, 1.19, 2.558], [10.014, 8.77, 10.309], [9.726, 0.58, 1.894], [6.054, 6.713, 4.654], [10.85, 4.402, 0.762], [8.353, 5.286, 0.775], [0.017, 1.482, 5.255], [9.228, 8.06, 7.567], [2.572, 1.871, 1.226], [4.187, 1.952, 8.466], [9.482, 0.945, 6.808], [7.627, 7.612, 2.593], [1.15, 8.967, 10.496], [7.391, 9.016, 9.615], [1.382, 0.137, 10.561], [4.7, 5.68, 6.787], [9.007, 1.485, 4.288], [7.228, 4.949, 6.357], [8.582, 5.701, 4.154], [11.421, 7.151, 8.88], [9.711, 3.368, 5.946], [8.234, 8.131, 5.104], [3.843, 3.899, 10.974], [2.082, 5.832, 6.576], [6.219, 2.193, 9.869], [6.685, 7.44, 7.083], [8.967, 2.883, 8.509], [9.94, 5.581, 6.941], [0.237, 3.581, 8.173], [2.062, 10.676, 5.518]], "Si": [[7.58, 5.859, 10.969], [7.892, 8.468, 6.645], [11.408, 7.95, 10.294], [1.721, 6.951, 5.419], [8.767, 1.597, 2.698], [2.565, 4.178, 10.067], [3.304, 1.973, 7.11], [5.706, 1.476, 2.134], [1.282, 10.282, 11.443], [5.105, 1.046, 9.411], [6.138, 6.123, 6.289], [9.312, 3.944, 0.883], [10.568, 10.695, 2.18], [7.928, 9.173, 2.225], [6.564, 8.702, 11.049], [0.815, 2.16, 8.655], [0.511, 5.489, 0.441], [9.506, 1.225, 8.385], [7.662, 7.002, 4.062], [3.334, 11.488, 4.976], [2.258, 5.294, 3.05], [9.986, 1.774, 5.502], [5.365, 10.14, 3.08], [3.284, 4.951, 7.103]]}}, "run_times": ["melt and quench on the learned potential PET-MAD-S 1.6 (with VASP's single points, to correct its pressure), 5 runs (102 atoms): 2,657 to 6,260 s each on 4 vCPUs (AMD EPYC, Intel Xeon).", "r²SCAN+rVV10 relaxation in VASP, 6 runs (102 atoms): 228 to 1,161 s each on 16 vCPUs (AMD EPYC, Intel Xeon).", "r²SCAN response to a field in VASP, 4 runs (102 atoms): 692 to 1,538 s each on 16 vCPUs (AMD EPYC, Intel Xeon).", "r²SCAN+rVV10 force constants in VASP, 4 runs (102 atoms): 444 to 593 s each on 16 vCPUs (AMD EPYC, Intel Xeon).", "r²SCAN+rVV10 elastic constants in VASP, 6 runs (102 atoms): 639 to 1,081 s each on 16 vCPUs (AMD EPYC, Intel Xeon).", "HSE06 levels in VASP, 4 runs (102 atoms): 137 to 164 s each on 16 vCPUs (AMD EPYC).", "r²SCAN optical spectrum in VASP, 4 runs (102 atoms): 389 to 730 s each on 16 vCPUs (AMD EPYC).", "r²SCAN response to a field in VASP (again, by damped steps, as the Born charges had missed their sum rule), 2 runs (102 atoms): 1,189 to 1,974 s each on 16 vCPUs (AMD EPYC, Intel Xeon).", "melt and quench on the learned potential PET-MAD-S 1.6 (102 atoms): 4,333 s on 4 vCPUs (AMD EPYC)."]}